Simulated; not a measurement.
{"series": "A free film of Hf0.5Zr0.5O2, 6 layers of cations thick, with 4 in each, at its crystal's own lattice, doped with 1 × (2 Y for Hf and 1 O vacancy) in the cell", "what_changes": "the phase and its face", "about": "These values are gathered from the members' own records, and the series may have further members that aren't given here. A pair of members is compared in the methods that have both. The methods disagree on it if two put it in opposite orders, each by more than any stated margin, and it's otherwise too close to tell if one is within that margin. Signs are counted likewise. A percentage is null where the mean size is within the margin. Agreement between methods doesn't show that they're right.", "quantities": [{"quantity": "the segregation energy from the middle to the top layer, in eV for each atom of the first-named dopant", "methods_and_checks": ["Single points, in VASP unless another code is named, on r²SCAN+rVV10 structures that the learned potential PET-MAD searched, at 0 K with static nuclei. One-shot HSE06 is HSE06's energy and levels on r²SCAN+rVV10's orbitals, without self-consistency. Each member is in the lowest form that was found to keep its phase and its dopants' depth, and their sites in those needn't be alike. r²SCAN+rVV10's segregation energies, against 4 estimated from annealed surfaces (Y in ZrO2 and Al2O3, Ca in MgO and Mg in Al2O3): 143% off on average (our mark is 50%), and 3 are too large in size; 4 of 4 have the right sign. This missed our marks. Their trends across dopants, and the solution energies, are unchecked. A search with twice the effort, from another seed, found a lower form, by over 0.05 eV a cell, in 3 of 35 of the dopants' depths that keep their phase. The largest gain was 1.05 eV a cell, or 70% of their mean solution energy."], "members": [{"member": "antipolar orthorhombic (Pbca), (001)", "note": "Its record lists doubts. With the dopants in the second layer, the O vacancy has ended at or partly at the top face, so the values there include its own segregation. With the dopants in the middle, the bonds of a face's layer change by 0.35 Å, though the film passes our mark, so the values that count from it include that rearrangement. Both faces are grooved, as each outer plane has only half of its cations, in ridges. The layers here are equal groups of cations in order of height, so the top one is the ridge and half of the plane under it, and the second has the rest of that plane and half of the next. The middle has that one's other half, so a dopant there can lie as near a face as one in the second layer. Depths count from halfway up the ridge.", "r²SCAN+rVV10": -0.58, "r²SCAN": -0.515, "PBEsol": -0.488, "LDA": -0.521, "one-shot HSE06": -0.469}, {"member": "monoclinic (P2₁/c), (-111)", "note": "Its record lists doubts. With the dopants in the second layer, the O vacancy has ended at or partly at the top face, so the values there include its own segregation.", "r²SCAN+rVV10": -1.122, "r²SCAN": -1.085, "PBEsol": -1.032, "LDA": -1.073, "one-shot HSE06": -1.061}, {"member": "monoclinic (P2₁/c), (001)", "note": "Its record lists doubts. With the dopants in the second layer, the O vacancy has ended at or partly at the top face, so the values there include its own segregation.", "r²SCAN+rVV10": -0.779, "r²SCAN": -0.717, "PBEsol": -0.769, "LDA": -0.914, "one-shot HSE06": -0.714}, {"member": "monoclinic (P2₁/c), (111)", "r²SCAN+rVV10": -1.035, "r²SCAN": -0.984, "PBEsol": -0.899, "LDA": -0.924, "one-shot HSE06": -0.936}, {"member": "polar orthorhombic (Pca2₁), (001), with 2 × (OH⁻ added on the polarisation's positive face and H⁺ added on its negative one)", "note": "Its record lists doubts. With the dopants in the middle, the bonds of a face's layer change by 0.48 Å, though the film passes our mark, so the values that count from it include that rearrangement. Its top is the polarisation's negative face.", "r²SCAN+rVV10": -0.358, "r²SCAN": -0.287, "PBEsol": -0.275, "LDA": -0.356, "one-shot HSE06": -0.259}, {"member": "polar orthorhombic (Pca2₁), (010)", "note": "Its record lists doubts. With the dopants in the middle, the bonds of a face's layer change by 0.31 Å, though the film passes our mark, so the values that count from it include that rearrangement.", "r²SCAN+rVV10": -0.014, "r²SCAN": 0.088, "PBEsol": 0.063, "LDA": -0.072, "one-shot HSE06": 0.156}, {"member": "polar orthorhombic (Pca2₁), (100)", "note": "Its record lists doubts. With the dopants in the middle, the bonds of a face's layer change by 0.36 Å, though the film passes our mark, so the values that count from it include that rearrangement.", "r²SCAN+rVV10": -0.515, "r²SCAN": -0.434, "PBEsol": -0.434, "LDA": -0.527, "one-shot HSE06": -0.378}, {"member": "polar orthorhombic (Pca2₁), (111), with 1 × (OH⁻ added on the polarisation's positive face and H⁺ added on its negative one)", "note": "Its record lists doubts. Its top is the polarisation's negative face.", "r²SCAN+rVV10": -0.805, "r²SCAN": -0.751, "PBEsol": -0.686, "LDA": -0.691, "one-shot HSE06": -0.716}, {"member": "tetragonal (P4₂/nmc), (101)", "note": "Its record lists doubts. With the dopants in the middle, the bonds of a face's layer change by 0.37 Å, though the film passes our mark, so the values that count from it include that rearrangement.", "r²SCAN+rVV10": -0.675, "r²SCAN": -0.642, "PBEsol": -0.563, "LDA": -0.588, "one-shot HSE06": -0.64}], "agreement": {"margin": 0.03, "all methods": {"on_each_member's_sign": {"agree": 8, "disagree": 1}, "on_each_pair's_order": {"agree": 33, "disagree": 1, "too_close_to_tell": 2}}, "r²SCAN against r²SCAN+rVV10": {"on_each_member's_sign": {"agree": 8, "disagree": 0, "too_close_to_tell": 1}, "on_each_pair's_order": {"agree": 35, "disagree": 0, "too_close_to_tell": 1}, "mean_difference": 0.0618, "mean_absolute_difference_as_percent_of_the_mean_size": 9.5, "mean_absolute_difference_in_changes_between_members_as_percent_of_their_mean_size": 6.3}, "PBEsol against r²SCAN+rVV10": {"on_each_member's_sign": {"agree": 8, "disagree": 0, "too_close_to_tell": 1}, "on_each_pair's_order": {"agree": 35, "disagree": 0, "too_close_to_tell": 1}, "mean_difference": 0.0889, "mean_absolute_difference_as_percent_of_the_mean_size": 13.6, "mean_absolute_difference_in_changes_between_members_as_percent_of_their_mean_size": 9.7}, "LDA against r²SCAN+rVV10": {"on_each_member's_sign": {"agree": 8, "disagree": 0, "too_close_to_tell": 1}, "on_each_pair's_order": {"agree": 33, "disagree": 0, "too_close_to_tell": 3}, "mean_difference": 0.0241, "mean_absolute_difference_as_percent_of_the_mean_size": 10.7, "mean_absolute_difference_in_changes_between_members_as_percent_of_their_mean_size": 24.3}, "one-shot HSE06 against r²SCAN+rVV10": {"on_each_member's_sign": {"agree": 8, "disagree": 0, "too_close_to_tell": 1}, "on_each_pair's_order": {"agree": 35, "disagree": 0, "too_close_to_tell": 1}, "mean_difference": 0.0962, "mean_absolute_difference_as_percent_of_the_mean_size": 14.7, "mean_absolute_difference_in_changes_between_members_as_percent_of_their_mean_size": 12.0}}}, {"quantity": "the segregation energy from the middle to the second layer, in eV for each atom of the first-named dopant", "methods_and_checks": ["Single points, in VASP unless another code is named, on r²SCAN+rVV10 structures that the learned potential PET-MAD searched, at 0 K with static nuclei. One-shot HSE06 is HSE06's energy and levels on r²SCAN+rVV10's orbitals, without self-consistency. Each member is in the lowest form that was found to keep its phase and its dopants' depth, and their sites in those needn't be alike. r²SCAN+rVV10's segregation energies, against 4 estimated from annealed surfaces (Y in ZrO2 and Al2O3, Ca in MgO and Mg in Al2O3): 143% off on average (our mark is 50%), and 3 are too large in size; 4 of 4 have the right sign. This missed our marks. Their trends across dopants, and the solution energies, are unchecked. A search with twice the effort, from another seed, found a lower form, by over 0.05 eV a cell, in 3 of 35 of the dopants' depths that keep their phase. The largest gain was 1.05 eV a cell, or 70% of their mean solution energy."], "members": [{"member": "antipolar orthorhombic (Pbca), (001)", "note": "Its record lists doubts. With the dopants in the second layer, the O vacancy has ended at or partly at the top face, so the values there include its own segregation. With the dopants in the middle, the bonds of a face's layer change by 0.35 Å, though the film passes our mark, so the values that count from it include that rearrangement. Both faces are grooved, as each outer plane has only half of its cations, in ridges. The layers here are equal groups of cations in order of height, so the top one is the ridge and half of the plane under it, and the second has the rest of that plane and half of the next. The middle has that one's other half, so a dopant there can lie as near a face as one in the second layer. Depths count from halfway up the ridge.", "r²SCAN+rVV10": -0.324, "r²SCAN": -0.328, "PBEsol": -0.306, "LDA": -0.266, "one-shot HSE06": -0.358}, {"member": "monoclinic (P2₁/c), (-111)", "note": "Its record lists doubts. With the dopants in the second layer, the O vacancy has ended at or partly at the top face, so the values there include its own segregation.", "r²SCAN+rVV10": -0.533, "r²SCAN": -0.503, "PBEsol": -0.507, "LDA": -0.587, "one-shot HSE06": -0.512}, {"member": "monoclinic (P2₁/c), (001)", "note": "Its record lists doubts. With the dopants in the second layer, the O vacancy has ended at or partly at the top face, so the values there include its own segregation.", "r²SCAN+rVV10": -0.675, "r²SCAN": -0.701, "PBEsol": -0.723, "LDA": -0.701, "one-shot HSE06": -0.801}, {"member": "monoclinic (P2₁/c), (111)", "r²SCAN+rVV10": -0.601, "r²SCAN": -0.597, "PBEsol": -0.555, "LDA": -0.561, "one-shot HSE06": -0.599}, {"member": "polar orthorhombic (Pca2₁), (010)", "note": "Its record lists doubts. With the dopants in the middle, the bonds of a face's layer change by 0.31 Å, though the film passes our mark, so the values that count from it include that rearrangement.", "r²SCAN+rVV10": -0.009, "r²SCAN": -0.038, "PBEsol": -0.02, "LDA": 0.073, "one-shot HSE06": -0.078}, {"member": "polar orthorhombic (Pca2₁), (100)", "note": "Its record lists doubts. With the dopants in the middle, the bonds of a face's layer change by 0.36 Å, though the film passes our mark, so the values that count from it include that rearrangement.", "r²SCAN+rVV10": -0.447, "r²SCAN": -0.453, "PBEsol": -0.495, "LDA": -0.465, "one-shot HSE06": -0.507}, {"member": "tetragonal (P4₂/nmc), (101)", "note": "Its record lists doubts. With the dopants in the middle, the bonds of a face's layer change by 0.37 Å, though the film passes our mark, so the values that count from it include that rearrangement.", "r²SCAN+rVV10": -0.509, "r²SCAN": -0.508, "PBEsol": -0.478, "LDA": -0.489, "one-shot HSE06": -0.515}], "agreement": {"margin": 0.03, "all methods": {"on_each_member's_sign": {"agree": 6, "disagree": 1}, "on_each_pair's_order": {"agree": 17, "disagree": 0, "too_close_to_tell": 4}}, "r²SCAN against r²SCAN+rVV10": {"on_each_member's_sign": {"agree": 6, "disagree": 0, "too_close_to_tell": 1}, "on_each_pair's_order": {"agree": 20, "disagree": 0, "too_close_to_tell": 1}, "mean_difference": -0.00429, "mean_absolute_difference_as_percent_of_the_mean_size": 3.2, "mean_absolute_difference_in_changes_between_members_as_percent_of_their_mean_size": 9.2}, "PBEsol against r²SCAN+rVV10": {"on_each_member's_sign": {"agree": 6, "disagree": 0, "too_close_to_tell": 1}, "on_each_pair's_order": {"agree": 18, "disagree": 0, "too_close_to_tell": 3}, "mean_difference": 0.002, "mean_absolute_difference_as_percent_of_the_mean_size": 7.4, "mean_absolute_difference_in_changes_between_members_as_percent_of_their_mean_size": 18.1}, "LDA against r²SCAN+rVV10": {"on_each_member's_sign": {"agree": 6, "disagree": 0, "too_close_to_tell": 1}, "on_each_pair's_order": {"agree": 18, "disagree": 0, "too_close_to_tell": 3}, "mean_difference": 0.0146, "mean_absolute_difference_as_percent_of_the_mean_size": 9.6, "mean_absolute_difference_in_changes_between_members_as_percent_of_their_mean_size": 24.0}, "one-shot HSE06 against r²SCAN+rVV10": {"on_each_member's_sign": {"agree": 6, "disagree": 0, "too_close_to_tell": 1}, "on_each_pair's_order": {"agree": 18, "disagree": 0, "too_close_to_tell": 3}, "mean_difference": -0.0389, "mean_absolute_difference_as_percent_of_the_mean_size": 10.3, "mean_absolute_difference_in_changes_between_members_as_percent_of_their_mean_size": 24.1}}}, {"quantity": "the segregation energy from the second to the top layer, in eV for each atom of the first-named dopant", "methods_and_checks": ["Single points, in VASP unless another code is named, on r²SCAN+rVV10 structures that the learned potential PET-MAD searched, at 0 K with static nuclei. One-shot HSE06 is HSE06's energy and levels on r²SCAN+rVV10's orbitals, without self-consistency. Each member is in the lowest form that was found to keep its phase and its dopants' depth, and their sites in those needn't be alike. r²SCAN+rVV10's segregation energies, against 4 estimated from annealed surfaces (Y in ZrO2 and Al2O3, Ca in MgO and Mg in Al2O3): 143% off on average (our mark is 50%), and 3 are too large in size; 4 of 4 have the right sign. This missed our marks. Their trends across dopants, and the solution energies, are unchecked. A search with twice the effort, from another seed, found a lower form, by over 0.05 eV a cell, in 3 of 35 of the dopants' depths that keep their phase. The largest gain was 1.05 eV a cell, or 70% of their mean solution energy."], "members": [{"member": "antipolar orthorhombic (Pbca), (001)", "note": "Its record lists doubts. With the dopants in the second layer, the O vacancy has ended at or partly at the top face, so the values there include its own segregation. With the dopants in the middle, the bonds of a face's layer change by 0.35 Å, though the film passes our mark, so the values that count from it include that rearrangement. Both faces are grooved, as each outer plane has only half of its cations, in ridges. The layers here are equal groups of cations in order of height, so the top one is the ridge and half of the plane under it, and the second has the rest of that plane and half of the next. The middle has that one's other half, so a dopant there can lie as near a face as one in the second layer. Depths count from halfway up the ridge.", "r²SCAN+rVV10": -0.255, "r²SCAN": -0.187, "PBEsol": -0.182, "LDA": -0.255, "one-shot HSE06": -0.112}, {"member": "monoclinic (P2₁/c), (-111)", "note": "Its record lists doubts. With the dopants in the second layer, the O vacancy has ended at or partly at the top face, so the values there include its own segregation.", "r²SCAN+rVV10": -0.59, "r²SCAN": -0.581, "PBEsol": -0.525, "LDA": -0.486, "one-shot HSE06": -0.549}, {"member": "monoclinic (P2₁/c), (001)", "note": "Its record lists doubts. With the dopants in the second layer, the O vacancy has ended at or partly at the top face, so the values there include its own segregation.", "r²SCAN+rVV10": -0.104, "r²SCAN": -0.016, "PBEsol": -0.046, "LDA": -0.213, "one-shot HSE06": 0.087}, {"member": "monoclinic (P2₁/c), (111)", "r²SCAN+rVV10": -0.434, "r²SCAN": -0.388, "PBEsol": -0.345, "LDA": -0.363, "one-shot HSE06": -0.336}, {"member": "polar orthorhombic (Pca2₁), (010)", "note": "Its record lists doubts. With the dopants in the middle, the bonds of a face's layer change by 0.31 Å, though the film passes our mark, so the values that count from it include that rearrangement.", "r²SCAN+rVV10": -0.005, "r²SCAN": 0.126, "PBEsol": 0.083, "LDA": -0.145, "one-shot HSE06": 0.234}, {"member": "polar orthorhombic (Pca2₁), (100)", "note": "Its record lists doubts. With the dopants in the middle, the bonds of a face's layer change by 0.36 Å, though the film passes our mark, so the values that count from it include that rearrangement.", "r²SCAN+rVV10": -0.069, "r²SCAN": 0.019, "PBEsol": 0.061, "LDA": -0.062, "one-shot HSE06": 0.129}, {"member": "tetragonal (P4₂/nmc), (101)", "note": "Its record lists doubts. With the dopants in the middle, the bonds of a face's layer change by 0.37 Å, though the film passes our mark, so the values that count from it include that rearrangement.", "r²SCAN+rVV10": -0.166, "r²SCAN": -0.135, "PBEsol": -0.085, "LDA": -0.099, "one-shot HSE06": -0.125}], "agreement": {"margin": 0.03, "all methods": {"on_each_member's_sign": {"agree": 4, "disagree": 3}, "on_each_pair's_order": {"agree": 17, "disagree": 3, "too_close_to_tell": 1}}, "r²SCAN against r²SCAN+rVV10": {"on_each_member's_sign": {"agree": 4, "disagree": 0, "too_close_to_tell": 3}, "on_each_pair's_order": {"agree": 21, "disagree": 0}, "mean_difference": 0.0659, "mean_absolute_difference_as_percent_of_the_mean_size": 28.4, "mean_absolute_difference_in_changes_between_members_as_percent_of_their_mean_size": 19.8}, "PBEsol against r²SCAN+rVV10": {"on_each_member's_sign": {"agree": 5, "disagree": 1, "too_close_to_tell": 1}, "on_each_pair's_order": {"agree": 20, "disagree": 0, "too_close_to_tell": 1}, "mean_difference": 0.0834, "mean_absolute_difference_as_percent_of_the_mean_size": 36.0, "mean_absolute_difference_in_changes_between_members_as_percent_of_their_mean_size": 10.6}, "LDA against r²SCAN+rVV10": {"on_each_member's_sign": {"agree": 6, "disagree": 0, "too_close_to_tell": 1}, "on_each_pair's_order": {"agree": 18, "disagree": 3}, "mean_difference": 0.0, "mean_absolute_difference_as_percent_of_the_mean_size": 30.7, "mean_absolute_difference_in_changes_between_members_as_percent_of_their_mean_size": 44.0}, "one-shot HSE06 against r²SCAN+rVV10": {"on_each_member's_sign": {"agree": 4, "disagree": 2, "too_close_to_tell": 1}, "on_each_pair's_order": {"agree": 20, "disagree": 0, "too_close_to_tell": 1}, "mean_difference": 0.136, "mean_absolute_difference_as_percent_of_the_mean_size": 58.6, "mean_absolute_difference_in_changes_between_members_as_percent_of_their_mean_size": 38.0}}}, {"quantity": "the solution energy in the middle, against the dopants' and the host's own compounds, in eV for each atom of the first-named dopant", "methods_and_checks": ["Single points, in VASP unless another code is named, on r²SCAN+rVV10 structures that the learned potential PET-MAD searched, at 0 K with static nuclei. One-shot HSE06 is HSE06's energy and levels on r²SCAN+rVV10's orbitals, without self-consistency. Each member is in the lowest form that was found to keep its phase and its dopants' depth, and their sites in those needn't be alike. r²SCAN+rVV10's segregation energies, against 4 estimated from annealed surfaces (Y in ZrO2 and Al2O3, Ca in MgO and Mg in Al2O3): 143% off on average (our mark is 50%), and 3 are too large in size; 4 of 4 have the right sign. This missed our marks. Their trends across dopants, and the solution energies, are unchecked. A search with twice the effort, from another seed, found a lower form, by over 0.05 eV a cell, in 3 of 35 of the dopants' depths that keep their phase. The largest gain was 1.05 eV a cell, or 70% of their mean solution energy."], "members": [{"member": "antipolar orthorhombic (Pbca), (001)", "note": "Its record lists doubts. With the dopants in the second layer, the O vacancy has ended at or partly at the top face, so the values there include its own segregation. With the dopants in the middle, the bonds of a face's layer change by 0.35 Å, though the film passes our mark, so the values that count from it include that rearrangement. Both faces are grooved, as each outer plane has only half of its cations, in ridges. The layers here are equal groups of cations in order of height, so the top one is the ridge and half of the plane under it, and the second has the rest of that plane and half of the next. The middle has that one's other half, so a dopant there can lie as near a face as one in the second layer. Depths count from halfway up the ridge.", "r²SCAN+rVV10": 0.307, "r²SCAN": 0.296, "PBEsol": 0.233, "LDA": 0.154, "one-shot HSE06": 0.239}, {"member": "monoclinic (P2₁/c), (-111)", "note": "Its record lists doubts. With the dopants in the second layer, the O vacancy has ended at or partly at the top face, so the values there include its own segregation.", "r²SCAN+rVV10": 0.749, "r²SCAN": 0.757, "PBEsol": 0.698, "LDA": 0.667, "one-shot HSE06": 0.728}, {"member": "monoclinic (P2₁/c), (001)", "note": "Its record lists doubts. With the dopants in the second layer, the O vacancy has ended at or partly at the top face, so the values there include its own segregation.", "r²SCAN+rVV10": 0.553, "r²SCAN": 0.592, "PBEsol": 0.531, "LDA": 0.471, "one-shot HSE06": 0.625}, {"member": "monoclinic (P2₁/c), (111)", "r²SCAN+rVV10": 0.707, "r²SCAN": 0.689, "PBEsol": 0.649, "LDA": 0.659, "one-shot HSE06": 0.659}, {"member": "polar orthorhombic (Pca2₁), (001), with 2 × (OH⁻ added on the polarisation's positive face and H⁺ added on its negative one)", "note": "Its record lists doubts. With the dopants in the middle, the bonds of a face's layer change by 0.48 Å, though the film passes our mark, so the values that count from it include that rearrangement. Its top is the polarisation's negative face.", "r²SCAN+rVV10": -0.039, "r²SCAN": -0.066, "PBEsol": -0.112, "LDA": -0.121, "one-shot HSE06": -0.112}, {"member": "polar orthorhombic (Pca2₁), (010)", "note": "Its record lists doubts. With the dopants in the middle, the bonds of a face's layer change by 0.31 Å, though the film passes our mark, so the values that count from it include that rearrangement.", "r²SCAN+rVV10": -0.143, "r²SCAN": -0.141, "PBEsol": -0.158, "LDA": -0.198, "one-shot HSE06": -0.142}, {"member": "polar orthorhombic (Pca2₁), (100)", "note": "Its record lists doubts. With the dopants in the middle, the bonds of a face's layer change by 0.36 Å, though the film passes our mark, so the values that count from it include that rearrangement.", "r²SCAN+rVV10": 0.623, "r²SCAN": 0.624, "PBEsol": 0.515, "LDA": 0.444, "one-shot HSE06": 0.586}, {"member": "polar orthorhombic (Pca2₁), (111), with 1 × (OH⁻ added on the polarisation's positive face and H⁺ added on its negative one)", "note": "Its record lists doubts. Its top is the polarisation's negative face.", "r²SCAN+rVV10": 0.304, "r²SCAN": 0.296, "PBEsol": 0.239, "LDA": 0.168, "one-shot HSE06": 0.259}, {"member": "tetragonal (P4₂/nmc), (101)", "note": "Its record lists doubts. With the dopants in the middle, the bonds of a face's layer change by 0.37 Å, though the film passes our mark, so the values that count from it include that rearrangement.", "r²SCAN+rVV10": -0.191, "r²SCAN": -0.21, "PBEsol": -0.216, "LDA": -0.233, "one-shot HSE06": -0.228}], "agreement": {"margin": 0.03, "all methods": {"on_each_member's_sign": {"agree": 9, "disagree": 0}, "on_each_pair's_order": {"agree": 32, "disagree": 1, "too_close_to_tell": 3}}, "r²SCAN against r²SCAN+rVV10": {"on_each_member's_sign": {"agree": 9, "disagree": 0}, "on_each_pair's_order": {"agree": 35, "disagree": 0, "too_close_to_tell": 1}, "mean_difference": -0.00367, "mean_absolute_difference_as_percent_of_the_mean_size": 3.7, "mean_absolute_difference_in_changes_between_members_as_percent_of_their_mean_size": 5.0}, "PBEsol against r²SCAN+rVV10": {"on_each_member's_sign": {"agree": 9, "disagree": 0}, "on_each_pair's_order": {"agree": 34, "disagree": 0, "too_close_to_tell": 2}, "mean_difference": -0.0546, "mean_absolute_difference_as_percent_of_the_mean_size": 13.6, "mean_absolute_difference_in_changes_between_members_as_percent_of_their_mean_size": 8.1}, "LDA against r²SCAN+rVV10": {"on_each_member's_sign": {"agree": 9, "disagree": 0}, "on_each_pair's_order": {"agree": 33, "disagree": 0, "too_close_to_tell": 3}, "mean_difference": -0.0954, "mean_absolute_difference_as_percent_of_the_mean_size": 23.8, "mean_absolute_difference_in_changes_between_members_as_percent_of_their_mean_size": 13.0}, "one-shot HSE06 against r²SCAN+rVV10": {"on_each_member's_sign": {"agree": 9, "disagree": 0}, "on_each_pair's_order": {"agree": 33, "disagree": 1, "too_close_to_tell": 2}, "mean_difference": -0.0284, "mean_absolute_difference_as_percent_of_the_mean_size": 11.1, "mean_absolute_difference_in_changes_between_members_as_percent_of_their_mean_size": 10.8}}}, {"quantity": "the solution energy in the top layer, against the dopants' and the host's own compounds, in eV for each atom of the first-named dopant", "methods_and_checks": ["Single points, in VASP unless another code is named, on r²SCAN+rVV10 structures that the learned potential PET-MAD searched, at 0 K with static nuclei. One-shot HSE06 is HSE06's energy and levels on r²SCAN+rVV10's orbitals, without self-consistency. Each member is in the lowest form that was found to keep its phase and its dopants' depth, and their sites in those needn't be alike. r²SCAN+rVV10's segregation energies, against 4 estimated from annealed surfaces (Y in ZrO2 and Al2O3, Ca in MgO and Mg in Al2O3): 143% off on average (our mark is 50%), and 3 are too large in size; 4 of 4 have the right sign. This missed our marks. Their trends across dopants, and the solution energies, are unchecked. A search with twice the effort, from another seed, found a lower form, by over 0.05 eV a cell, in 3 of 35 of the dopants' depths that keep their phase. The largest gain was 1.05 eV a cell, or 70% of their mean solution energy."], "members": [{"member": "antipolar orthorhombic (Pbca), (001)", "note": "Its record lists doubts. With the dopants in the second layer, the O vacancy has ended at or partly at the top face, so the values there include its own segregation. With the dopants in the middle, the bonds of a face's layer change by 0.35 Å, though the film passes our mark, so the values that count from it include that rearrangement. Both faces are grooved, as each outer plane has only half of its cations, in ridges. The layers here are equal groups of cations in order of height, so the top one is the ridge and half of the plane under it, and the second has the rest of that plane and half of the next. The middle has that one's other half, so a dopant there can lie as near a face as one in the second layer. Depths count from halfway up the ridge.", "r²SCAN+rVV10": -0.273, "r²SCAN": -0.218, "PBEsol": -0.255, "LDA": -0.367, "one-shot HSE06": -0.231}, {"member": "monoclinic (P2₁/c), (-111)", "note": "Its record lists doubts. With the dopants in the second layer, the O vacancy has ended at or partly at the top face, so the values there include its own segregation.", "r²SCAN+rVV10": -0.374, "r²SCAN": -0.328, "PBEsol": -0.333, "LDA": -0.405, "one-shot HSE06": -0.333}, {"member": "monoclinic (P2₁/c), (001)", "note": "Its record lists doubts. With the dopants in the second layer, the O vacancy has ended at or partly at the top face, so the values there include its own segregation.", "r²SCAN+rVV10": -0.226, "r²SCAN": -0.125, "PBEsol": -0.238, "LDA": -0.443, "one-shot HSE06": -0.089}, {"member": "monoclinic (P2₁/c), (111)", "r²SCAN+rVV10": -0.328, "r²SCAN": -0.296, "PBEsol": -0.25, "LDA": -0.266, "one-shot HSE06": -0.277}, {"member": "polar orthorhombic (Pca2₁), (001), with 2 × (OH⁻ added on the polarisation's positive face and H⁺ added on its negative one)", "note": "Its record lists doubts. With the dopants in the middle, the bonds of a face's layer change by 0.48 Å, though the film passes our mark, so the values that count from it include that rearrangement. Its top is the polarisation's negative face.", "r²SCAN+rVV10": -0.396, "r²SCAN": -0.353, "PBEsol": -0.388, "LDA": -0.477, "one-shot HSE06": -0.371}, {"member": "polar orthorhombic (Pca2₁), (010)", "note": "Its record lists doubts. With the dopants in the middle, the bonds of a face's layer change by 0.31 Å, though the film passes our mark, so the values that count from it include that rearrangement.", "r²SCAN+rVV10": -0.157, "r²SCAN": -0.054, "PBEsol": -0.095, "LDA": -0.269, "one-shot HSE06": 0.014}, {"member": "polar orthorhombic (Pca2₁), (100)", "note": "Its record lists doubts. With the dopants in the middle, the bonds of a face's layer change by 0.36 Å, though the film passes our mark, so the values that count from it include that rearrangement.", "r²SCAN+rVV10": 0.108, "r²SCAN": 0.19, "PBEsol": 0.082, "LDA": -0.083, "one-shot HSE06": 0.209}, {"member": "polar orthorhombic (Pca2₁), (111), with 1 × (OH⁻ added on the polarisation's positive face and H⁺ added on its negative one)", "note": "Its record lists doubts. Its top is the polarisation's negative face.", "r²SCAN+rVV10": -0.5, "r²SCAN": -0.455, "PBEsol": -0.447, "LDA": -0.523, "one-shot HSE06": -0.457}, {"member": "tetragonal (P4₂/nmc), (101)", "note": "Its record lists doubts. With the dopants in the middle, the bonds of a face's layer change by 0.37 Å, though the film passes our mark, so the values that count from it include that rearrangement.", "r²SCAN+rVV10": -0.866, "r²SCAN": -0.852, "PBEsol": -0.78, "LDA": -0.821, "one-shot HSE06": -0.869}], "agreement": {"margin": 0.03, "all methods": {"on_each_member's_sign": {"agree": 7, "disagree": 1, "too_close_to_tell": 1}, "on_each_pair's_order": {"agree": 30, "disagree": 4, "too_close_to_tell": 2}}, "r²SCAN against r²SCAN+rVV10": {"on_each_member's_sign": {"agree": 9, "disagree": 0}, "on_each_pair's_order": {"agree": 35, "disagree": 0, "too_close_to_tell": 1}, "mean_difference": 0.0579, "mean_absolute_difference_as_percent_of_the_mean_size": 16.1, "mean_absolute_difference_in_changes_between_members_as_percent_of_their_mean_size": 12.1}, "PBEsol against r²SCAN+rVV10": {"on_each_member's_sign": {"agree": 9, "disagree": 0}, "on_each_pair's_order": {"agree": 32, "disagree": 0, "too_close_to_tell": 4}, "mean_difference": 0.0342, "mean_absolute_difference_as_percent_of_the_mean_size": 11.9, "mean_absolute_difference_in_changes_between_members_as_percent_of_their_mean_size": 16.0}, "LDA against r²SCAN+rVV10": {"on_each_member's_sign": {"agree": 8, "disagree": 1}, "on_each_pair's_order": {"agree": 30, "disagree": 4, "too_close_to_tell": 2}, "mean_difference": -0.0713, "mean_absolute_difference_as_percent_of_the_mean_size": 26.5, "mean_absolute_difference_in_changes_between_members_as_percent_of_their_mean_size": 38.5}, "one-shot HSE06 against r²SCAN+rVV10": {"on_each_member's_sign": {"agree": 8, "disagree": 0, "too_close_to_tell": 1}, "on_each_pair's_order": {"agree": 35, "disagree": 0, "too_close_to_tell": 1}, "mean_difference": 0.0676, "mean_absolute_difference_as_percent_of_the_mean_size": 19.0, "mean_absolute_difference_in_changes_between_members_as_percent_of_their_mean_size": 21.6}}}, {"quantity": "the change in the top's vacuum level over the bottom's, with the dopants in the top layer, in eV", "methods_and_checks": [{"for": ["antipolar orthorhombic (Pbca), (001)", "monoclinic (P2₁/c), (-111)", "monoclinic (P2₁/c), (001)", "monoclinic (P2₁/c), (111)", "polar orthorhombic (Pca2₁), (010)", "polar orthorhombic (Pca2₁), (100)", "tetragonal (P4₂/nmc), (101)"], "about": "Single points, in VASP unless another code is named, on r²SCAN+rVV10 structures that the learned potential PET-MAD searched, at 0 K with static nuclei. One-shot HSE06 is HSE06's energy and levels on r²SCAN+rVV10's orbitals, without self-consistency. Each member is in the lowest form that was found to keep its phase and its dopants' depth, and their sites in those needn't be alike. It hasn't been checked against measurements. A search with twice the effort, from another seed, found a lower form, by over 0.05 eV a cell, in 3 of 35 of the dopants' depths that keep their phase. The largest gain was 1.05 eV a cell, or 70% of their mean solution energy. A doped film often has several nearly tied forms, and which is lowest can change the vacuum's step by 1 eV, or as much as its whole size."}, {"for": ["polar orthorhombic (Pca2₁), (001), with 2 × (OH⁻ added on the polarisation's positive face and H⁺ added on its negative one)", "polar orthorhombic (Pca2₁), (111), with 1 × (OH⁻ added on the polarisation's positive face and H⁺ added on its negative one)"], "about": "Single points, in VASP unless another code is named, on r²SCAN+rVV10 structures that the learned potential PET-MAD searched, at 0 K with static nuclei. One-shot HSE06 is HSE06's energy and levels on r²SCAN+rVV10's orbitals, without self-consistency. Each member is in the lowest form that was found to keep its phase and its dopants' depth, and their sites in those needn't be alike. It hasn't been checked against measurements. A search with twice the effort, from another seed, found a lower form, by over 0.05 eV a cell, in 3 of 35 of the dopants' depths that keep their phase. The largest gain was 1.05 eV a cell, or 70% of their mean solution energy. With hydrogen on the faces, the levels depend on which of several nearly tied arrangements is lowest. In 33 of our first 94 watered films with several forms, those within 0.1 eV of each other differed by over 0.5 eV in the vacuum's step, and by up to 1.9 eV, or 30% of an ionisation energy. A doped film often has several nearly tied forms, and which is lowest can change the vacuum's step by 1 eV, or as much as its whole size."}], "members": [{"member": "antipolar orthorhombic (Pbca), (001)", "note": "Its record lists doubts. With the dopants in the second layer, the O vacancy has ended at or partly at the top face, so the values there include its own segregation. With the dopants in the middle, the bonds of a face's layer change by 0.35 Å, though the film passes our mark, so the values that count from it include that rearrangement. Both faces are grooved, as each outer plane has only half of its cations, in ridges. The layers here are equal groups of cations in order of height, so the top one is the ridge and half of the plane under it, and the second has the rest of that plane and half of the next. The middle has that one's other half, so a dopant there can lie as near a face as one in the second layer. Depths count from halfway up the ridge.", "r²SCAN+rVV10": -1.72, "r²SCAN": -1.72, "PBEsol": -1.61, "LDA": -1.61}, {"member": "monoclinic (P2₁/c), (-111)", "note": "Its record lists doubts. With the dopants in the second layer, the O vacancy has ended at or partly at the top face, so the values there include its own segregation.", "r²SCAN+rVV10": -1.11, "r²SCAN": -1.11, "PBEsol": -1.07, "LDA": -1.07}, {"member": "monoclinic (P2₁/c), (001)", "note": "Its record lists doubts. With the dopants in the second layer, the O vacancy has ended at or partly at the top face, so the values there include its own segregation. ", "r²SCAN+rVV10": -0.7, "r²SCAN": -0.7}, {"member": "monoclinic (P2₁/c), (111)", "r²SCAN+rVV10": -0.33, "r²SCAN": -0.33, "PBEsol": -0.33, "LDA": -0.33}, {"member": "polar orthorhombic (Pca2₁), (001), with 2 × (OH⁻ added on the polarisation's positive face and H⁺ added on its negative one)", "note": "Its record lists doubts. With the dopants in the middle, the bonds of a face's layer change by 0.48 Å, though the film passes our mark, so the values that count from it include that rearrangement. Its top is the polarisation's negative face.", "r²SCAN+rVV10": 0.77, "r²SCAN": 0.77, "PBEsol": 0.75, "LDA": 0.78}, {"member": "polar orthorhombic (Pca2₁), (010)", "note": "Its record lists doubts. With the dopants in the middle, the bonds of a face's layer change by 0.31 Å, though the film passes our mark, so the values that count from it include that rearrangement.", "r²SCAN+rVV10": -1.66, "r²SCAN": -1.67, "PBEsol": -1.54, "LDA": -1.53}, {"member": "polar orthorhombic (Pca2₁), (100)", "note": "Its record lists doubts. With the dopants in the middle, the bonds of a face's layer change by 0.36 Å, though the film passes our mark, so the values that count from it include that rearrangement.", "r²SCAN+rVV10": -1.22, "r²SCAN": -1.22, "PBEsol": -1.17, "LDA": -1.16}, {"member": "polar orthorhombic (Pca2₁), (111), with 1 × (OH⁻ added on the polarisation's positive face and H⁺ added on its negative one)", "note": "Its record lists doubts. Its top is the polarisation's negative face.", "r²SCAN+rVV10": -0.91, "r²SCAN": -0.92, "PBEsol": -0.86, "LDA": -0.87}, {"member": "tetragonal (P4₂/nmc), (101)", "note": "Its record lists doubts. With the dopants in the middle, the bonds of a face's layer change by 0.37 Å, though the film passes our mark, so the values that count from it include that rearrangement.", "r²SCAN+rVV10": -0.12, "r²SCAN": -0.12, "PBEsol": -0.15, "LDA": -0.16}]}, {"quantity": "the segregation energy from the middle to the bottom layer, in eV for each atom of the first-named dopant", "methods_and_checks": ["Single points, in VASP unless another code is named, on r²SCAN+rVV10 structures that the learned potential PET-MAD searched, at 0 K with static nuclei. One-shot HSE06 is HSE06's energy and levels on r²SCAN+rVV10's orbitals, without self-consistency. Each member is in the lowest form that was found to keep its phase and its dopants' depth, and their sites in those needn't be alike. r²SCAN+rVV10's segregation energies, against 4 estimated from annealed surfaces (Y in ZrO2 and Al2O3, Ca in MgO and Mg in Al2O3): 143% off on average (our mark is 50%), and 3 are too large in size; 4 of 4 have the right sign. This missed our marks. Their trends across dopants, and the solution energies, are unchecked. A search with twice the effort, from another seed, found a lower form, by over 0.05 eV a cell, in 3 of 35 of the dopants' depths that keep their phase. The largest gain was 1.05 eV a cell, or 70% of their mean solution energy."], "members": [{"member": "polar orthorhombic (Pca2₁), (001), with 2 × (OH⁻ added on the polarisation's positive face and H⁺ added on its negative one)", "note": "Its record lists doubts. With the dopants in the middle, the bonds of a face's layer change by 0.48 Å, though the film passes our mark, so the values that count from it include that rearrangement. Its top is the polarisation's negative face.", "r²SCAN+rVV10": -0.253, "r²SCAN": -0.21, "PBEsol": -0.149, "LDA": -0.159, "one-shot HSE06": -0.155}, {"member": "polar orthorhombic (Pca2₁), (111), with 1 × (OH⁻ added on the polarisation's positive face and H⁺ added on its negative one)", "note": "Its record lists doubts. Its top is the polarisation's negative face.", "r²SCAN+rVV10": -1.177, "r²SCAN": -1.136, "PBEsol": -1.048, "LDA": -1.069, "one-shot HSE06": -1.154}], "agreement": {"margin": 0.03, "all methods": {"on_each_member's_sign": {"agree": 2, "disagree": 0}, "on_each_pair's_order": {"agree": 1, "disagree": 0}}, "r²SCAN against r²SCAN+rVV10": {"on_each_member's_sign": {"agree": 2, "disagree": 0}, "on_each_pair's_order": {"agree": 1, "disagree": 0}, "mean_difference": 0.042, "mean_absolute_difference_as_percent_of_the_mean_size": 5.9, "mean_absolute_difference_in_changes_between_members_as_percent_of_their_mean_size": 0.2}, "PBEsol against r²SCAN+rVV10": {"on_each_member's_sign": {"agree": 2, "disagree": 0}, "on_each_pair's_order": {"agree": 1, "disagree": 0}, "mean_difference": 0.117, "mean_absolute_difference_as_percent_of_the_mean_size": 16.3, "mean_absolute_difference_in_changes_between_members_as_percent_of_their_mean_size": 2.7}, "LDA against r²SCAN+rVV10": {"on_each_member's_sign": {"agree": 2, "disagree": 0}, "on_each_pair's_order": {"agree": 1, "disagree": 0}, "mean_difference": 0.101, "mean_absolute_difference_as_percent_of_the_mean_size": 14.1, "mean_absolute_difference_in_changes_between_members_as_percent_of_their_mean_size": 1.5}, "one-shot HSE06 against r²SCAN+rVV10": {"on_each_member's_sign": {"agree": 2, "disagree": 0}, "on_each_pair's_order": {"agree": 1, "disagree": 0}, "mean_difference": 0.0605, "mean_absolute_difference_as_percent_of_the_mean_size": 8.5, "mean_absolute_difference_in_changes_between_members_as_percent_of_their_mean_size": 8.1}}}]}